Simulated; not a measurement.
{"formula": "Ba3Zn5In2O11", "space_group": "F-43m", "property": "electric field gradients and quadrupole couplings", "method": {"name": "r²SCAN", "program": "dft", "known_error": "In our tests on 74 crystals, 83 quadrupole couplings of various elements lay typically 10% from the measured ones, and within 25% four times in five, though small ones can be far off."}, "notes": ["The gradients are for atoms at rest. Vzz is the tensor's principal value of largest size. A coupling is the size of eQVzz/h, for the isotope's tabulated quadrupole moment Q (Stone, IAEA, INDC(NDS)-0833, 2021). A site's number counts its element's sites in the structure's order.", "Spin–orbit coupling is left out, which can move the gradients at and beside In. In our tests it moved some heavy elements' by next to nothing, and Bi's in Bi₂Se₃ by over half.", "The remaining notes are on the crystal's structure and ground state.", "The gap of an oxide of Zn, Cd, In or tetravalent Sn in r²SCAN is often half the real one."], "caution": "Some of these results are doubtful; see the notes after them.", "values": {"sites": {"Ba": {"Vzz_1e21_V_per_m2": -8.18, "asymmetry": 0.43, "isotope": "137Ba", "quadrupole_coupling_size_MHz": 46.7, "highest_NQR_line_MHz": 24.1}, "Zn1": {"Vzz_1e21_V_per_m2": 0.33, "asymmetry": 0.0, "isotope": "67Zn", "quadrupole_coupling_size_MHz": 0.968, "highest_NQR_line_MHz": 0.29}, "Zn2": {"Vzz_1e21_V_per_m2": -1.32, "asymmetry": 0.98, "isotope": "67Zn", "quadrupole_coupling_size_MHz": 3.88, "highest_NQR_line_MHz": 1.03}, "In": {"Vzz_1e21_V_per_m2": -0.6, "asymmetry": 0.0, "Vzz_axis": "along ⟨111⟩", "isotope": "115In", "quadrupole_coupling_size_MHz": 11.2, "highest_NQR_line_MHz": 1.87}, "O1": {"Vzz_1e21_V_per_m2": 0.0}, "O2": {"Vzz_1e21_V_per_m2": 0.0}, "O3": {"Vzz_1e21_V_per_m2": -1.5, "asymmetry": 0.0, "isotope": "17O", "quadrupole_coupling_size_MHz": 0.928, "highest_NQR_line_MHz": 0.278}, "O4": {"Vzz_1e21_V_per_m2": 0.29, "asymmetry": 0.0, "isotope": "17O", "quadrupole_coupling_size_MHz": 0.179, "highest_NQR_line_MHz": 0.054}, "O5": {"Vzz_1e21_V_per_m2": -5.43, "asymmetry": 0.4, "isotope": "17O", "quadrupole_coupling_size_MHz": 3.36, "highest_NQR_line_MHz": 0.979}}}, "structure": {"cell": {"a": 13.357}, "sites": [["Ba", "24f", 0.2061, 0, 0], ["Zn", "16e", 0.4169, 0.4169, 0.4169], ["Zn", "24g", 0.0818, 0.25, 0.25], ["In", "16e", 0.6651, 0.6651, 0.6651], ["O", "4a", 0, 0, 0], ["O", "4b", 0.5, 0.5, 0.5], ["O", "16e", 0.1584, 0.1584, 0.1584], ["O", "16e", 0.8315, 0.8315, 0.8315], ["O", "48h", 0.1656, 0.1656, 0.5024]], "relaxed_in": "r²SCAN", "starting_structure": "a measured one from the Crystallography Open Database"}, "ground_state": {"method": "r²SCAN", "program": "dft", "energy_above_hull_meV_per_atom": 0, "magnetic_order": "none"}, "notes_on_the_results": {"notes": ["Among the atoms of In, Vzz lies along 4 different directions.", "By Löwdin's projections, In's p orbital along the axis of Vzz holds 0.41 electrons, and the two across it 0.41 each on average. These counts move charge from anions to cations, so they compare only between sites with like neighbours, and to about 0.03 electron. In our tests an imbalance of under 0.2 electron followed the gradient poorly.", "Where the asymmetry is near 1, Vzz's sign and axis say little."]}, "run_times": {"this_property": ["r²SCAN single point with electric field gradients (42 atoms, 4×4×4 k-mesh): 43 s on 4 vCPUs (AMD EPYC).", "r²SCAN single point (42 atoms, 4×4×4 k-mesh): 64 s on 4 vCPUs (AMD EPYC).", "Together these used 7.1 vCPU-minutes."]}}